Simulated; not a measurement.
{"formula": "Na4FeCl6F", "space_group": "F-43m", "property": "orbital make-up of the electronic states", "method": {"name": "r²SCAN+U+rVV10 (U = 2.5 eV on Fe), with Löwdin's projections of the states", "program": "our DFT code", "known_error": "In our tests on eleven compounds of Cr to Ni, VASP's U, which acts on other orbitals than our DFT code's, gave the d states 1 to 9 points more of the valence edge, in one made the lowest empty state another band's, and moved the d states' centre up by up to 0.4 eV and the anion's p down by up to 0.6 in the five where those were compared, while another choice of orbitals often changes a share by 10 to 60% of itself."}, "notes": ["Our DFT code projects the states on free atoms' orbitals, made orthogonal by Löwdin's method, and our own script averages over energy, so counts and shares are approximate.", "A shell's centre is the mean energy of the middle 80% of its filled states, over all its element's atoms, and its marks are the means around their 10% and 90% points. Its count includes its share of the bonds, so a formally empty shell has one too.", "What a shell has below the lowest energy that is counted, as in the 2s bands of N, O and F, is left out, so its count can be short.", "Energies are from the valence-band top, and states are counted down to −12 eV. A shell may have gaps between its marks, so its centre is a mean and needn't be a level. Weight in a distant band can pull a mark far out, and the centre too.", "The U lowers the filled states of the shell that it acts on and raises the empty ones, so these figures depend on its size.", "The shares of the highest filled and the lowest empty state are means over any states that are degenerate with them. Those within 0.3 eV can differ, since a flatter band nearby can outweigh that state.", "The rest of the states lies in shells that aren't named, such as most elements' outer s, or in no orbital, as between the atoms. Most metals' empty p shells aren't projected on, so their neighbours' counts and shares take in part of that weight.", "The remaining notes are on the crystal's structure and ground state.", "In our tests on five chlorides and bromides, the gap in r²SCAN with a U was up to 1.5 eV too narrow. We have tested no fluoride, whose gap may be several eV too narrow.", "r²SCAN+U+rVV10 can choose the wrong magnetic order, or give one to a crystal that really has none."], "structure": {"cell": {"a": 11}, "sites": [["Na", "16e", 0.3619, 0.3619, 0.3619], ["Fe", "4a", 0, 0, 0], ["Cl", "24f", 0.2189, 0, 0], ["F", "4c", 0.25, 0.25, 0.25]], "relaxed_in": "r²SCAN+U+rVV10 (U = 2.5 eV on Fe)", "starting_structure": "a calculated one, made by putting other elements into a structure from the Materials Project or the Crystallography Open Database and relaxing it with the learned potential PET-OMat"}, "values": {"filled_shells": {"Fe 3d": {"electrons_per_atom": 5.7, "centre_eV": -5.79, "lower_mark_eV": -6.3, "upper_mark_eV": -1.9}, "Cl 3p": {"electrons_per_atom": 5.7, "centre_eV": -1.18, "lower_mark_eV": -2.7, "upper_mark_eV": -0.2}, "F 2p": {"electrons_per_atom": 5.8, "centre_eV": -2.2, "lower_mark_eV": -2.4, "upper_mark_eV": -1.8}}, "shares_within_0.3_eV_of_the_valence_band_top_percent": {"Cl 3p": 99, "Fe 3d": 1, "the rest": 1}, "shares_within_0.3_eV_of_the_conduction_band_bottom_percent": {"Fe 3d": 82, "Cl 3p": 16, "the rest": 3}, "shares_of_the_highest_filled_state_percent": {"Cl 3p": 100}, "shares_of_the_lowest_empty_state_percent": {"Fe 3d": 92, "Cl 3p": 6, "the rest": 2}}, "ground_state": {"method": "r²SCAN+U+rVV10", "program": "our DFT code", "energy_above_hull_meV_per_atom": 155, "magnetic_order": "antiferromagnetic"}, "run_times": {"this_property": ["Our DFT code, r²SCAN+U+rVV10 single point with density of states (24 atoms, 48 k-points, 245-point k-mesh for the density of states, spin-polarised): 97 s on 16 vCPUs (Intel Xeon)."]}}